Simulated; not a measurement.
{"title": "Na dissolved in Mo", "series": ["Guests in Mo, on the host's site", "Na in elemental metals, on the host's site"], "method": "Plane-wave PAW DFT in our DFT code, in a neutral periodic cell of the ideal crystal, of fixed size, at 0 K, with no zero-point energy or spin–orbit coupling. The learned potential PET-OMat-S 1.0 proposed starting structures, and gives none of the values. r²SCAN relaxed them with quicker settings: a 2×2×2 k-mesh, a smearing of 0.2 eV, coarser grids, larger cores for a host's late metals, and plane waves that fade out around 390 eV. r²SCAN's energies are single points at those structures, on a 5×5×5 mesh (interpolated from a coarser one) with that cutoff at 450 eV and a search for lower electronic and magnetic states, and are extrapolated from a smearing of 0.1 eV to none. PBEsol, RPBE and optB86b-vdW gave single points on the coarse mesh, with spin only where r²SCAN has moments and with those structures stretched to each one's own lattice, and take r²SCAN's correction for the mesh.", "definitions": "A solution energy is that of putting one guest atom in the crystal, and is positive where that costs energy. The guest comes from body-centred cubic Na. A removed host atom joins the host. A relaxation volume is by how much the defect would swell a free crystal, from the cell's pressure. The strain energy is roughly what that swelling would take off the solution energy, and hasn't been taken off. A route's highest saddle includes the making of any vacancy, and so is its activation energy in equilibrium, along its easiest direction. Routes and sites that aren't listed aren't compared, and may be lower.", "known_errors": "These solution energies haven't been checked against measurements. In metals, solutes' activation energies by vacancies were on average 6% off the measured ones, and their differences 74%. That misses our mark for the differences. In tests, a final mesh 1.6 times as dense moved 9 solution energies by 0.03 eV on average (0.9% of their size, and 0.06 eV at most). Cells of twice the size moved 15 solution energies by 0.05 eV on average (1.4% of their size, and 0.19 eV at most). VASP in our DFT code's place moved 9 solution energies by 0.01 eV on average (0.3% of their size, and 0.03 eV at most).", "host": {"name": "Mo", "structure": "body-centred cubic", "space_group": "Im-3m (229)", "r²SCAN lattice constants, Å": [3.151, 3.151, 3.151], "r²SCAN bulk modulus, GPa": 273, "supercell": "108 sites, at least 13.37 Å from their images"}, "sites": {"on the Mo site": {"solution energy, eV": {"r²SCAN": 3.27, "PBEsol": 3.24, "RPBE": 3.25, "optB86b-vdW": 3.08}, "agreement": "r²SCAN, PBEsol, RPBE and optB86b-vdW put it from 3.08 to 3.27 eV, a spread of 6% of r²SCAN's value.", "in r²SCAN": {"guest's nearest atoms' distances, Å": {"Mo": [2.78, 2.78, 2.78, 2.78, 2.78, 2.78, 2.78, 2.78, 3.14, 3.14, 3.14, 3.14, 3.14, 3.14]}, "guest's Bader charge, e": 0.71, "guest's Bader volume, Å³": 6.4, "guest's moment, μB": 0.0, "relaxation volume, Å³": 1.2, "those distances in the perfect crystal, Å": {"Mo": [2.73, 2.73, 2.73, 2.73, 2.73, 2.73, 2.73, 2.73, 3.15, 3.15, 3.15, 3.15, 3.15, 3.15]}, "guest's distance from the site, Å": 0.0, "largest move of a host atom, Å": 0.05, "strain energy of the fixed cell, eV": 0.0, "atoms around the guest (x y z from it, Å)": "Mo 1.61 -1.60 1.61; Mo 1.61 1.60 1.61; Mo 1.61 1.61 -1.61; Mo -1.61 1.61 1.61; Mo 1.61 -1.60 -1.61; Mo -1.61 -1.60 1.61; Mo -1.61 1.60 -1.61; Mo -1.61 -1.60 -1.61; Mo 3.14 0.00 0.00; Mo 0.00 0.00 3.14; Mo -3.14 0.00 0.00; Mo 0.00 0.00 -3.14; Mo 0.00 -3.14 0.00; Mo 0.00 3.14 0.00"}}}, "compared": {"each route's highest saddle over the guest on its lowest site, eV": {"by vacancies": {"r²SCAN": 4.16, "PBEsol": 4.0, "RPBE": 3.71, "optB86b-vdW": 3.86}}}, "run_times": ["r²SCAN relaxation of the perfect supercell, in our DFT code (108 atoms): 127 s on 16 vCPUs (AMD EPYC).", "r²SCAN single points at the full cutoff, on the fine mesh with a search for lower electronic states, and on the coarse mesh, in our DFT code, 2 runs (108 atoms): 882 to 1,626 s each on 16 vCPUs (AMD EPYC).", "single points in PBEsol, RPBE, optB86b-vdW, in our DFT code, 2 runs (108 atoms): 174 to 268 s each on 8 vCPUs (AMD EPYC).", "relaxations of a reference crystal or molecule in each functional, in our DFT code, 4 runs (1 to 2 atoms): 5 to 15 s each on 8 vCPUs (AMD EPYC).", "a search for single sites' forms with the learned potential PET-OMat-S 1.0, which only proposes structures (108 atoms): 45 s on 4 vCPUs (AMD EPYC).", "r²SCAN relaxations of one site, in our DFT code (108 atoms): 189 s on 8 vCPUs (AMD EPYC)."]}